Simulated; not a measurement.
{"material": "amorphous Ti₀.₈Tb₀.₂O₁.₁₆N₀.₅ on GaN", "family": "amorphous insulators on GaN and silicon carbide", "design": {"channel": "GaN", "host": "Ti", "guest": "Tb", "share": 0.2, "nitrogen": 0.3}, "what": "one cell of amorphous Ti₀.₈Tb₀.₂O₁.₁₆N₀.₅", "formula": "Tb8Ti32N20O46", "method": "Quenched from the melt with the learned potential PET-MAD, which also gave the vibrations, and relaxed with its cell in r²SCAN (our DFT code). The gap with vibrations is from one snapshot, so its difference from the gap at rest is noisy. A gap is at Γ. It passes over one filled level for every 20 anions, and up to as many empty ones that are spread over fewer than ten atoms. The optical permittivity is from r²SCAN in VASP.", "check_against_measurements": {"summary": "Barriers for holes were compared with 18 photoemission values from three groups, mostly of simple oxides on GaN. A change of insulator within one group's values was 0.63 eV off, against 1.03 eV for predicting no change, but among the metal oxides alone it was hardly better than predicting no change. Barriers for electrons failed the same check (1.6 eV off, no better than no change), and oxynitrides, the interface's own dipole and the other properties are unchecked.", "properties": {"barrier for holes": {"bar": "missed, with an error in a change of 0.63 eV, where 0.5 was allowed and predicting no change gives 1.03", "least_change_taken_as_resolved": "0.65 eV"}}, "failed": {"barrier for electrons": "an error in a change of 1.63 eV, against a bar of 0.50 and 1.60 for predicting no change"}}, "known_limit": "Against 12 measured cases on GaN and SiC, ten of this method's conduction edges were within about 0.8 eV, as often high as low. MgO's was about 3 eV too low, and that of an oxide of Al and Ti 1.5 eV too high. So a change in the barrier for electrons between insulators was no better than predicting none. Where our DFT code holds a lanthanide's 4f shell in the core, it uses pslibrary's PAW files with an added f projector. That projector was set by agreement with VASP, so a repeat in VASP isn't wholly independent.", "caveats": ["The learned potential treated Tb as Y. DFT has Tb with its 4f shell in the core, so the edges leave out any 4f levels.", "By our own rule, a cell is partly crystallised if its cations' strongest Bragg peak is over half a perfect crystal's. Glassy ones have 0.15 to 0.4 of it, and some lie between.", "The hybrid's gaps of these glasses can miss those of real films by about 2 eV either way. Silica's is 9.9 eV against a measured 8.9 (Afanas'ev and Stesmans, 2000), and MgO's barriers on GaN are 2.3 eV for holes and 0.1 for electrons, against a measured 1.2 and 2.8 (Supardan and colleagues, 2019)."], "quench_ps": 13.8, "partly_crystallised": false, "gap_ev": {"r2scan": 2.55, "hse06": 3.436, "dielectric_dependent_pbe0": 3.476, "dielectric_dependent_pbe0_with_vibrations": 3.188}, "cations": {"Tb": {"anions_around": 7.125, "median_bond_angstrom": 2.384}, "Ti": {"anions_around": 5.25, "median_bond_angstrom": 1.946}}, "largest_force_left_ev_angstrom": 0.042, "structure_from_learned_potential": {"lattice_angstrom": [[10.97, 0.0, 0.0], [0.0, 10.97, 0.0], [0.0, 0.0, 10.97]], "sites_fractional": [["Ti", 0.7886, 0.4004, 0.6876], ["Ti", 0.0495, 0.2548, 0.048], ["Tb", 0.6258, 0.8017, 0.0306], ["Ti", 0.386, 0.8815, 0.8504], ["N", 0.9288, 0.9067, 0.2185], ["Ti", 0.9525, 0.1732, 0.6876], ["Ti", 0.8282, 0.7078, 0.8224], ["Ti", 0.5716, 0.23, 0.8277], ["N", 0.2215, 0.894, 0.2073], ["O", 0.6034, 0.0677, 0.7995], ["O", 0.8697, 0.0239, 0.7411], ["Ti", 0.5518, 0.5616, 0.8758], ["N", 0.7057, 0.2342, 0.9573], ["Ti", 0.0026, 0.45, 0.8455], ["N", 0.6387, 0.6992, 0.4779], ["O", 0.5826, 0.6119, 0.7084], ["O", 0.1976, 0.4402, 0.3804], ["O", 0.8725, 0.7021, 0.3581], ["N", 0.749, 0.9923, 0.0223], ["Ti", 0.7388, 0.1674, 0.1091], ["O", 0.6567, 0.3953, 0.8008], ["Ti", 0.7368, 0.989, 0.8429], ["N", 0.8133, 0.7475, 0.6481], ["N", 0.5997, 0.1057, 0.4712], ["O", 0.5134, 0.7146, 0.1745], ["Ti", 0.3299, 0.8091, 0.5729], ["Ti", 0.8149, 0.6456, 0.5171], ["Ti", 0.0429, 0.5127, 0.3677], ["O", 0.3964, 0.4765, 0.8242], ["Tb", 0.3294, 0.7514, 0.0893], ["Tb", 0.5284, 0.406, 0.2165], ["N", 0.619, 0.3662, 0.4025], ["N", 0.7502, 0.4907, 0.5553], ["N", 0.4533, 0.8335, 0.6867], ["N", 0.3647, 0.7746, 0.3991], ["O", 0.9335, 0.1316, 0.105], ["Tb", 0.0042, 0.1004, 0.3141], ["O", 0.4724, 0.692, 0.9281], ["O", 0.7726, 0.2326, 0.6339], ["Ti", 0.521, 0.7267, 0.3419], ["Tb", 0.303, 0.1348, 0.6395], ["O", 0.0946, 0.2732, 0.2087], ["N", 0.6875, 0.827, 0.8209], ["O", 0.1667, 0.811, 0.6239], ["Tb", 0.9929, 0.9178, 0.5995], ["Ti", 0.114, 0.6466, 0.644], ["O", 0.2435, 0.3173, 0.6854], ["Ti", 0.7321, 0.3972, 0.9943], ["O", 0.4599, 0.4336, 0.5815], ["N", 0.2781, 0.6134, 0.5742], ["Ti", 0.587, 0.0469, 0.3099], ["O", 0.3088, 0.9736, 0.5247], ["O", 0.0203, 0.1895, 0.8783], ["O", 0.4876, 0.2221, 0.6736], ["O", 0.547, 0.4515, 0.0173], ["Ti", 0.8094, 0.8515, 0.3316], ["Ti", 0.3, 0.6025, 0.4052], ["O", 0.822, 0.9429, 0.4699], ["O", 0.7107, 0.611, 0.9386], ["O", 0.3672, 0.2427, 0.449], ["N", 0.584, 0.1495, 0.1773], ["O", 0.9079, 0.3819, 0.9727], ["O", 0.447, 0.223, 0.9316], ["Ti", 0.141, 0.0743, 0.8763], ["O", 0.2421, 0.7913, 0.8981], ["Ti", 0.91, 0.9567, 0.0558], ["Ti", 0.5786, 0.5178, 0.501], ["N", 0.466, 0.5596, 0.3586], ["O", 0.1082, 0.0712, 0.7041], ["O", 0.0043, 0.5974, 0.5273], ["O", 0.8696, 0.5362, 0.7802], ["O", 0.305, 0.0313, 0.8212], ["Ti", 0.1087, 0.5543, 0.0821], ["O", 0.0082, 0.52, 0.2037], ["Ti", 0.5199, 0.2569, 0.5084], ["Tb", 0.3972, 0.0952, 0.0893], ["O", 0.8926, 0.8034, 0.9615], ["Ti", 0.2535, 0.283, 0.311], ["N", 0.4493, 0.9144, 0.0006], ["Ti", 0.6176, 0.763, 0.6614], ["O", 0.2764, 0.5519, 0.0959], ["N", 0.962, 0.1267, 0.5283], ["O", 0.4261, 0.0073, 0.2828], ["Ti", 0.2781, 0.9648, 0.3537], ["O", 0.1495, 0.6648, 0.3349], ["O", 0.2032, 0.1703, 0.0114], ["Ti", 0.0888, 0.8134, 0.2644], ["O", 0.2049, 0.1186, 0.3395], ["O", 0.1458, 0.5228, 0.7504], ["O", 0.0638, 0.9508, 0.9568], ["N", 0.7395, 0.3601, 0.1649], ["Ti", 0.3146, 0.4595, 0.6808], ["O", 0.0274, 0.6013, 0.9377], ["N", 0.3564, 0.2989, 0.1874], ["Tb", 0.3298, 0.3788, 0.9885], ["O", 0.1289, 0.4017, 0.98], ["O", 0.0875, 0.9137, 0.4047], ["Ti", 0.7792, 0.3383, 0.3303], ["O", 0.1061, 0.7284, 0.0954], ["O", 0.928, 0.3979, 0.3895], ["N", 0.7985, 0.1666, 0.3316], ["Ti", 0.7792, 0.116, 0.4963], ["O", 0.011, 0.7503, 0.7664], ["O", 0.6537, 0.8829, 0.2734], ["Ti", 0.0728, 0.7728, 0.9239], ["O", 0.9596, 0.3475, 0.7095]]}, "structure_after_r2scan": {"lattice_angstrom": [[10.994, 0.084, 0.067], [0.084, 11.205, -0.204], [0.067, -0.204, 10.765]], "sites_fractional": [["Ti", 0.792, 0.404, 0.6826], ["Ti", 0.0394, 0.2614, 0.0441], ["Tb", 0.6302, 0.8036, 0.0358], ["Ti", 0.3851, 0.873, 0.8545], ["N", 0.9315, 0.9124, 0.2199], ["Ti", 0.9467, 0.172, 0.6912], ["Ti", 0.8293, 0.7081, 0.8241], ["Ti", 0.584, 0.2285, 0.8233], ["N", 0.222, 0.8874, 0.2086], ["O", 0.6084, 0.0679, 0.7907], ["O", 0.8718, 0.0223, 0.7471], ["Ti", 0.5578, 0.5627, 0.877], ["N", 0.7108, 0.2351, 0.9602], ["Ti", 0.0043, 0.4525, 0.841], ["N", 0.6371, 0.6906, 0.4802], ["O", 0.5835, 0.604, 0.7017], ["O", 0.2024, 0.4436, 0.379], ["O", 0.8718, 0.7125, 0.3591], ["N", 0.7503, 0.9954, 0.0245], ["Ti", 0.7382, 0.1711, 0.1176], ["O", 0.662, 0.3957, 0.7993], ["Ti", 0.736, 0.9867, 0.8438], ["N", 0.8128, 0.7418, 0.6454], ["N", 0.596, 0.1099, 0.4631], ["O", 0.5194, 0.705, 0.1727], ["Ti", 0.3302, 0.8119, 0.5702], ["Ti", 0.8133, 0.6427, 0.5106], ["Ti", 0.0465, 0.5117, 0.3654], ["O", 0.3946, 0.4933, 0.8287], ["Tb", 0.3336, 0.7421, 0.0929], ["Tb", 0.5235, 0.4043, 0.2136], ["N", 0.6084, 0.3634, 0.4046], ["N", 0.7552, 0.4813, 0.5395], ["N", 0.4559, 0.8293, 0.6852], ["N", 0.3684, 0.7694, 0.3975], ["O", 0.9318, 0.1334, 0.1074], ["Tb", 0.0018, 0.1053, 0.3127], ["O", 0.4774, 0.6951, 0.9247], ["O", 0.7704, 0.2313, 0.6398], ["Ti", 0.5222, 0.7143, 0.3433], ["Tb", 0.3098, 0.1347, 0.6533], ["O", 0.0918, 0.2756, 0.2084], ["N", 0.691, 0.8268, 0.821], ["O", 0.1669, 0.8129, 0.6227], ["Tb", 0.9914, 0.919, 0.5987], ["Ti", 0.1171, 0.65, 0.64], ["O", 0.2623, 0.3161, 0.7387], ["Ti", 0.7343, 0.3932, 0.9993], ["O", 0.4523, 0.431, 0.5843], ["N", 0.2817, 0.6164, 0.5766], ["Ti", 0.574, 0.038, 0.305], ["O", 0.3121, 0.9748, 0.5263], ["O", 0.0125, 0.1855, 0.883], ["O", 0.4937, 0.2257, 0.672], ["O", 0.5558, 0.4553, 0.0151], ["Ti", 0.8099, 0.8575, 0.3288], ["Ti", 0.2998, 0.6007, 0.4062], ["O", 0.8154, 0.9506, 0.4696], ["O", 0.7126, 0.6214, 0.9359], ["O", 0.3515, 0.2421, 0.4586], ["N", 0.5832, 0.1436, 0.1772], ["O", 0.9077, 0.3845, 0.9705], ["O", 0.4565, 0.2221, 0.9279], ["Ti", 0.1385, 0.0725, 0.8776], ["O", 0.2436, 0.7844, 0.8997], ["Ti", 0.9111, 0.9611, 0.0562], ["Ti", 0.5738, 0.5143, 0.5081], ["N", 0.4671, 0.5551, 0.3617], ["O", 0.1114, 0.0759, 0.7037], ["O", 0.006, 0.6015, 0.5232], ["O", 0.8702, 0.5352, 0.7749], ["O", 0.3048, 0.0231, 0.8304], ["Ti", 0.1101, 0.5559, 0.0787], ["O", 0.008, 0.5229, 0.2006], ["Ti", 0.508, 0.259, 0.504], ["Tb", 0.3954, 0.0967, 0.08], ["O", 0.8936, 0.8049, 0.9636], ["Ti", 0.2466, 0.284, 0.3067], ["N", 0.4514, 0.9098, 0.0042], ["Ti", 0.6157, 0.7552, 0.6612], ["O", 0.2776, 0.5467, 0.089], ["N", 0.9584, 0.1221, 0.5309], ["O", 0.4157, 0.0106, 0.2767], ["Ti", 0.2679, 0.9721, 0.3558], ["O", 0.1539, 0.6657, 0.3319], ["O", 0.2005, 0.1765, 0.0049], ["Ti", 0.0907, 0.8124, 0.265], ["O", 0.2015, 0.1202, 0.3323], ["O", 0.1424, 0.5196, 0.7399], ["O", 0.065, 0.9484, 0.9545], ["N", 0.7396, 0.3624, 0.1723], ["Ti", 0.3122, 0.4597, 0.6909], ["O", 0.0278, 0.6022, 0.9341], ["N", 0.3528, 0.2969, 0.1834], ["Tb", 0.3227, 0.3697, 0.9705], ["O", 0.1232, 0.4022, 0.9761], ["O", 0.0914, 0.9192, 0.407], ["Ti", 0.7777, 0.3492, 0.3444], ["O", 0.1064, 0.7271, 0.0952], ["O", 0.9376, 0.3995, 0.3882], ["N", 0.8007, 0.1832, 0.3363], ["Ti", 0.7715, 0.122, 0.4957], ["O", 0.0122, 0.7464, 0.7647], ["O", 0.6532, 0.8805, 0.269], ["Ti", 0.0734, 0.7717, 0.9253], ["O", 0.9606, 0.3434, 0.7073]]}, "run_times": ["r²SCAN and HSE06 on the channel's crystal in our DFT code (4 atoms): 11 s on 16 vCPUs (Intel Xeon).", "melt, quench and vibrations of the glass with PET-MAD, 6 runs (106 atoms): 1,986 to 2,286 s each on 4 vCPUs (AMD EPYC).", "r²SCAN relaxation of the glass in our DFT code, 6 runs (106 atoms): 221 to 423 s each on 16 vCPUs (Intel Xeon).", "levels of the glass in our DFT code, once with HSE06 and twice with dielectric-dependent PBE0, 6 runs (106 atoms): 435 to 721 s each on 16 vCPUs (Intel Xeon).", "melt and quench of the insulator on the channel with PET-MAD, 10 runs (282 atoms): 935 to 2,429 s each on 16 vCPUs (AMD EPYC, Intel Xeon).", "r²SCAN relaxation of the stack in our DFT code, 10 runs (372 atoms): 418 to 1,130 s each on 16 vCPUs (Intel Xeon)."]}